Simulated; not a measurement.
{"formula": "YCu3(OH)6Cl3", "space_group": "P-3m1", "property": "electric field gradients and quadrupole couplings", "method": {"name": "r²SCAN+U (U = 3 eV on Cu)", "program": "dft", "known_error": "In our tests on 74 crystals, none a known magnet or with a U, 83 quadrupole couplings lay typically 10% from the measured ones, but small ones can be far off, and in four salts with nearly degenerate d orbitals Fe's Mössbauer splittings were mostly 1.6 to 3 times too large."}, "notes": ["The gradients are for atoms at rest. Vzz is the tensor's principal value of largest size. A coupling is the size of eQVzz/h, for the isotope's tabulated quadrupole moment Q (Stone, IAEA, INDC(NDS)-0833, 2021). A site's number counts its element's sites in the structure's order.", "The gradients are those of the magnetic state, whose order, uneven filling of the orbitals or slight distortion can give a site a gradient or an asymmetry that the structure's symmetry forbids. Where it makes a site's atoms differ, the largest is given. An NQR line leaves out the hyperfine field of that order, which would split it.", "Our tests had no ²H. Where water or a CH₃, NH₃ or NH₄ group turns, a measured coupling is an average, and can be far smaller.", "The remaining notes are on the crystal's structure and ground state.", "In our tests on ten oxides and oxychlorides of divalent Cu, the gap in r²SCAN with a U missed measured ones by 0.4 eV on average, and was from 1.0 too narrow to 0.4 too wide.", "r²SCAN+U can choose the wrong magnetic order, or give one to a crystal that really has none."], "caution": "The crystal's structure or ground state is in some doubt; see the notes after the results.", "values": {"sites": {"Y": {"Vzz_1e21_V_per_m2": 8.61, "asymmetry": 0.0}, "Cu": {"Vzz_1e21_V_per_m2": -15.1, "asymmetry": 0.02, "isotope": "63Cu", "quadrupole_coupling_size_MHz": 80.1, "highest_NQR_line_MHz": 40.1}, "O": {"Vzz_1e21_V_per_m2": 9.18, "asymmetry": 0.79, "isotope": "17O", "quadrupole_coupling_size_MHz": 5.68, "highest_NQR_line_MHz": 1.56}, "H": {"Vzz_1e21_V_per_m2": 3.83, "asymmetry": 0.04, "isotope": "2H", "quadrupole_coupling_size_MHz": 0.265, "highest_NQR_line_MHz": 0.202}, "Cl1": {"Vzz_1e21_V_per_m2": 7.5, "asymmetry": 0.0, "isotope": "35Cl", "quadrupole_coupling_size_MHz": 14.8, "highest_NQR_line_MHz": 7.41}, "Cl2": {"Vzz_1e21_V_per_m2": 1.41, "asymmetry": 0.18, "isotope": "35Cl", "quadrupole_coupling_size_MHz": 2.78, "highest_NQR_line_MHz": 1.4}}}, "structure": {"cell": {"a": 6.767, "c": 5.597}, "sites": [["Y", "1a", 0, 0, 0], ["Cu", "3e", 0.5, 0, 0], ["O", "6i", 0.191, 0.809, 0.1335], ["H", "6i", 0.2058, 0.7942, 0.3048], ["Cl", "1b", 0, 0, 0.5], ["Cl", "2d", "1/3", "2/3", 0.6342]], "relaxed_in": "r²SCAN+U (U = 3 eV on Cu)", "starting_structure": "a calculated one from the Open Quantum Materials Database"}, "ground_state": {"method": "r²SCAN+U", "program": "dft", "energy_above_hull_meV_per_atom": 0, "magnetic_order": "antiferromagnetic", "kind_of_order_is_decided_in_this_method": false}, "notes_on_the_results": {"notes": ["Among the atoms of Cu, Vzz lies along 3 different directions.", "By Löwdin's projections, Cu's d orbitals hold 9.26 electrons, and dxy + dx²−y² − (dxz + dyz)/2 − dz² is −0.67, with z along the axis of Vzz. These counts move charge from anions to cations, so they compare only between sites with like neighbours, and to about 0.03 electron. A positive imbalance makes Vzz more positive, but uneven p orbitals, which aren't counted, often outweigh it.", "The remaining notes are on the crystal's structure and ground state.", "The magnetic order is undecided, since the lowest states are too close to rank with confidence.", "The gap depends on the order: in r²SCAN+U and on the same k-points, another state, with a net moment of 1.0 μB per formula unit, has a gap that is 0.14 eV narrower.", "In its magnetic order, a distortion shifts atoms by up to 0.02 Å, which is averaged out in the structure that is given.", "The electrons with a U may settle in several states, and this is the lowest that a search found in this cell."]}, "run_times": {"this_property": ["r²SCAN+U single point with electric field gradients (38 atoms, 144 k-points, spin-polarised): 86 s on 16 vCPUs (AMD EPYC).", "r²SCAN+U single point (38 atoms, 144 k-points, spin-polarised): 1.7 min on 16 vCPUs (AMD EPYC).", "Together these used 50 vCPU-minutes."]}}